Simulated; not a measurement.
{"formula": "PtSeBr2", "space_group": "P-1", "property": "orbital make-up of the electronic states", "method": {"name": "r²SCAN+rVV10, with Löwdin's projections of the states", "program": "our DFT code", "known_error": "In our tests on 61 crystals, our DFT code and VASP agreed within 0.05 eV on a centre and 1 point on a share nine times in ten, but another choice of orbitals often changes a share by 10 to 60% of itself, and typically moves a centre by 0.1 eV, or by 0.3 for an early metal's d and 0.7 for a metal's p."}, "notes": ["Our DFT code projects the states on free atoms' orbitals, made orthogonal by Löwdin's method, and our own script averages over energy, so counts and shares are approximate.", "A shell's centre is the mean energy of the middle 80% of its filled states, over all its element's atoms, and its marks are the means around their 10% and 90% points. Its count includes its share of the bonds, so a formally empty shell has one too.", "Energies are from the valence-band top, and states are counted down to −12 eV, or −17 for Se 4p and Br 4p. A shell may have gaps between its marks, so its centre is a mean and needn't be a level. Weight in a distant band can pull a mark far out, and the centre too.", "The shares of the highest filled and the lowest empty state are means over any states that are degenerate with them. Those within 0.3 eV can differ, since a flatter band nearby can outweigh that state.", "The rest of the states lies in shells that aren't named, such as most elements' outer s, or in no orbital, as between the atoms. Most metals' empty p shells aren't projected on, so their neighbours' counts and shares take in part of that weight.", "These states are calculated without spin–orbit coupling, which would split Br 4p, Pt 5d and Se 4p.", "The remaining notes are on the crystal's structure and ground state.", "In our tests on compounds of Rh, Ir, Pd, Pt or Au with oxygen or a halogen, the gap in r²SCAN+rVV10 was typically 30 to 50% narrower than HSE06's, which may itself be too wide."], "structure": {"cell": {"a": 3.991, "b": 6.792, "c": 8.085, "alpha": 72.08, "beta": 82.12, "gamma": 79.98}, "sites": [["Pt", "2i", 0.2327, 0.2373, 0.0017], ["Se", "2i", 0.3459, 0.0037, 0.8251], ["Br", "2i", 0.1307, 0.4684, 0.1992], ["Br", "2i", 0.3308, 0.7937, 0.4283]], "relaxed_in": "r²SCAN+rVV10", "starting_structure": "a calculated one from the Alexandria database"}, "values": {"filled_shells": {"Pt 5d": {"electrons_per_atom": 8.7, "centre_eV": -2.35, "lower_mark_eV": -5.1, "upper_mark_eV": -0.6}, "Se 4p": {"electrons_per_atom": 3.9, "centre_eV": -3.94, "lower_mark_eV": -6.3, "upper_mark_eV": -0.7}, "Br 4p": {"electrons_per_atom": 5.2, "centre_eV": -2.42, "lower_mark_eV": -5.1, "upper_mark_eV": -0.5}}, "shares_within_0.3_eV_of_the_valence_band_top_percent": {"Br 4p": 42, "Pt 5d": 35, "Se 4p": 16, "the rest": 7}, "shares_within_0.3_eV_of_the_conduction_band_bottom_percent": {"Br 4p": 37, "Se 4p": 35, "Pt 5d": 17, "the rest": 11}, "shares_of_the_highest_filled_state_percent": {"Br 4p": 46, "Pt 5d": 35, "Se 4p": 13, "the rest": 7}, "shares_of_the_lowest_empty_state_percent": {"Br 4p": 40, "Se 4p": 33, "Pt 5d": 15, "the rest": 13}}, "ground_state": {"method": "r²SCAN+rVV10", "program": "our DFT code", "energy_above_hull_meV_per_atom": 59, "magnetic_order": "none"}, "run_times": {"this_property": ["Our DFT code, r²SCAN+rVV10 single point with density of states (8 atoms, 112 k-points, 1,008-point k-mesh for the density of states): 32 s on 16 vCPUs (Intel Xeon)."]}}